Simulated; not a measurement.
{"formula": "LaAuTeS", "space_group": "R-3m", "property": "electronic permittivity and Born charges", "method": {"name": "HSE06 perturbation theory, with the ions held, on the structure from r²SCAN+rVV10", "program": "dft", "known_error": "In our tests of HSE06 on 19 crystals without moments, the electronic permittivity was typically 2% from the measured one, and at worst 35% too low."}, "notes": ["HSE06, or a U, can also open a gap in a crystal that is really a metal, and an insulator's response then doesn't apply to it.", "The structure's stability wasn't tested in HSE06.", "The remaining notes are on the crystal's structure and ground state.", "The ground state's two gaps alone don't show whether spin–orbit coupling has inverted the bands."], "caution": "Some of these results are doubtful; see the notes after them.", "structure": {"cell": {"a": 4.662, "c": 36.004}, "sites": [["La", "6c", 0, 0, 0.1138], ["Au", "6c", 0, 0, 0.28], ["Te", "6c", 0, 0, 0.3818], ["S", "6c", 0, 0, 0.1949]], "relaxed_in": "r²SCAN+rVV10", "starting_structure": "a calculated one from the Alexandria database"}, "values": {"electronic_permittivity": null, "refractive_index": null, "principal_refractive_indices": null, "birefringence": null, "reflectance_below_the_gap": null, "electronic_polarisability_Å3_per_formula_unit": null, "electronic_permittivity_tensor": null, "born_charges_e": null}, "ground_state": {"method": "r²SCAN+rVV10", "program": "dft", "energy_above_hull_meV_per_atom": 99, "magnetic_order": "none"}, "notes_on_the_results": {"notes": ["The numbers that follow are only as calculated, and are too unsure to count as results. The response to a field didn't converge with the k-points of our usual mesh, and no finer one was run.", "Electronic permittivity ε∞, with the ions held: 12.21 in the plane of a and b and 6.99 along c, with a mean of 10.47. Well below the gap and above the vibrations, the mean gives a refractive index of 3.236, and the birefringence is 0.850, with the lower index for a field along c.", "Born charges in e, as means over directions: La +3.73, Au +1.67 (principal values +0.60, +2.21 and +2.21), Te −2.60 (principal values −3.29, −3.29 and −1.23), S −2.80.", "The crystal has no gap in r²SCAN+rVV10, and a separate run found one of 0.20 eV in HSE06. Band gap in HSE06, with spin–orbit coupling: 0.06 eV, against 0.20 eV without it. With it the least direct gap is 0.14 eV.", "Where the gap without exact exchange is narrow or closed, as it is here, HSE06's electronic permittivity can be far off.", "The remaining notes are on the crystal's structure and ground state.", "The ground state's bands, in r²SCAN+rVV10, touch or overlap only slightly, and that functional can close a real gap."]}, "run_times": {"this_property": ["HSE06 single point (8 atoms, 49 k-points): 16 s on 16 vCPUs (Intel Xeon).", "HSE06 DFPT permittivity and Born charges with their ground state (8 atoms, 49 k-points): 12 min on 32 vCPUs (Intel Xeon).", "Together these used 6.4 vCPU-hours."]}}